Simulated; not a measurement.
{"formula": "Fr3La(AsO4)2", "space_group": "P-3m1", "property": "spin–orbit splittings at the band edges", "method": {"name": "r²SCAN with spin–orbit coupling", "program": "dft", "known_error": "In our tests on 11 semiconductors with no atom heavier than tellurium, r²SCAN's split-off energies were typically 5% under the measured ones (in Carrier and Wei, arXiv:cond-mat/0403409), while its gaps are usually too narrow, and its spin splittings have had only one test against measurement (Sakano et al., arXiv:1205.3005)."}, "notes": ["The bands, and so the gap, were made self-consistent with spin–orbit coupling, with no atom moved.", "The crystal has an inversion, which with time reversal keeps every level twofold, so no band's spins are split.", "The remaining notes are on the crystal's structure and ground state.", "Nearly all the compounds of Fr from which the hull is built are copies of like elements' compounds, so a missing competing phase is likelier than usual.", "The gap in r²SCAN is typically 20 to 30% too narrow, by our tests."], "structure": {"cell": {"a": 6.202, "c": 8.795}, "sites": [["Fr", "1a", 0, 0, 0], ["Fr", "2d", "1/3", "2/3", 0.2456], ["La", "1b", 0, 0, 0.5], ["As", "2d", "1/3", "2/3", 0.7213], ["O", "2d", "1/3", "2/3", 0.9108], ["O", "6i", 0.1842, 0.8158, 0.6549]], "relaxed_in": "r²SCAN", "starting_structure": "a guess, made by putting other elements into another crystal's structure, with its cell estimated from like compounds, by learned potentials and a fit to DFT's volumes"}, "values": {"r²SCAN_gap_without_the_coupling_eV": 4.53, "r²SCAN_gap_with_the_coupling_eV": 4.52, "valence_top_at": "A", "conduction_bottom_at": "Γ", "valence_spin_splitting_meV": 0, "valence_spin_splitting_coefficient_α_eV_Å": 0, "conduction_spin_splitting_meV": 0, "conduction_spin_splitting_coefficient_α_eV_Å": 0}, "ground_state": {"method": "r²SCAN", "program": "dft", "energy_above_hull_meV_per_atom": 0, "magnetic_order": "none"}, "notes_on_the_results": {"notes": ["Without the coupling, neither edge is a threefold level that lies clear of the other bands, so no split-off energy is given."]}, "run_times": {"this_property": ["r²SCAN+SOC single point with band energies (14 atoms, 36 k-points, with a search for the band edges over many further k-points): 3.7 min on 16 vCPUs (Intel Xeon)."]}}